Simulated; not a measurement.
{"formula": "CuNi(CN)4", "space_group": "Cmcm", "property": "lattice thermal conductivity", "of": {"temperature_K": 600}, "method": {"name": "the phonons' Boltzmann equation with three-phonon, four-phonon and isotope scattering but none by spins, and wave-like tunnelling between branches, on forces from r²SCAN+rVV10", "program": "The DFT code, phono3py 4.13 and FourPhonon 1.3, with our own scripts for the force constants", "known_error": "In our tests near 300 K, some in PBEsol, crystals that were too anharmonic for this method or had imaginary modes came out at 0.3 to 4 times the measured value."}, "notes": ["The crystal is taken as perfectly ordered, and any mixing of its elements on one kind of site, as in a solid solution, would usually lower the conductivity, and greatly if their masses differ widely.", "An element's sites are numbered in the order in which the structure lists them.", "Wavevectors q are in the reciprocal axes of the conventional cell.", "The remaining notes are on the crystal's structure and ground state.", "Without a U, the gap in r²SCAN+rVV10 of a compound with moments on an open d shell can be several times too narrow.", "r²SCAN+rVV10 can choose the wrong magnetic order, or give one to a crystal that really has none."], "caution": "Some of these results are doubtful; see the notes after them.", "values": {"conductivity_W_per_m_K": null}, "structure": {"cell": {"a": 9.813, "b": 9.863, "c": 5.981}, "sites": [["Cu", "4c", 0, 0.1126, 0.25], ["Ni", "4c", 0, 0.612, 0.25], ["C", "4c", 0, 0.4266, 0.25], ["C", "4c", 0, 0.7977, 0.25], ["C", "8g", 0.1867, 0.6124, 0.25], ["N", "4c", 0, 0.3091, 0.25], ["N", "4c", 0, 0.9154, 0.25], ["N", "8g", 0.1954, 0.1127, 0.25]], "relaxed_in": "r²SCAN+rVV10", "starting_structure": "a calculated one from the Materials Cloud three-dimensional crystals database, as copied in the data set Massive Atomic Diversity"}, "ground_state": {"method": "r²SCAN+rVV10", "program": "dft", "energy_above_hull_meV_per_atom": 406, "magnetic_order": "antiferromagnetic"}, "notes_on_the_results": {"notes": ["The conductivity isn't settled, since the calculation gives its phonons a mean width of 55.7% of their frequencies, counting none as over 100%, which is too wide for the method, whose limit is 8%. That width may be the method's error, since the crystal has stiff bonds, with phonons up to 2261 cm⁻¹, and where such bonds swing, as in a molecular ion, this method can overstate four-phonon scattering. Without four-phonon scattering, whose calculated rates are unsure once they are so high, the mean width would be 7.0%. The fitted force constants give no imaginary phonon.", "Much of the heat would pass by tunnelling between modes, which this method overestimates in a crystal of weakly bound layers, chains or molecules. The solution itself came to 1.42 W/(m K), as a mean over directions. That and the figures below may be far off, and count as no values. In our tests, crystals that were too anharmonic mostly came out at 0.4 to 0.9 times their measured conductivities, but CuI at 4 times. The force constants were fitted to the forces in 36 randomly displaced supercells, with Born charges found by perturbation theory with PBEsol+U, on the crystal as relaxed in that, with a U of 7 eV on Cu and 6.2 eV on Ni.", "By direction, the solution came to 2.00 W/(m K) along a, 2.18 along b and 0.09 along c. The lowest isn't settled, since much of it is tunnelling between modes, which this method overestimates across weakly bound layers or chains.", "The forces are those of the antiferromagnetic state that was calculated, at 0 K. Its spins then have less symmetry than the crystal, so the fit averages the force constants over their domains, and misses the harmonic forces by 1.5%. Heat that the spins carry is left out, and so is their scattering of phonons. That scattering would lower the lattice's part, above all where the spins are disordered. In our test at 300 K, MnF₂, MnO and MnTe, and NiO and Fe₂O₃ with a U, came out at 0.7 to 1.4 times their measured conductivities, but Cr₂O₃ at 3.4 times.", "The heat capacity is 2.40 MJ/(m³ K). In displacements as large as classical thermal motion's, the cubic forces are 22% of the harmonic ones. The strongest bonds set that figure, which says little of a loosely held atom. Over all the modes, most of which carry little heat, the phonons' widths are on average 55.7% of their frequencies, and would be 7.0% without four-phonon scattering. Four-phonon collisions make 69% of the scattering of those that carry the heat.", "Half of the heat is carried by phonons below 164 cm⁻¹, and nine tenths below 399, in a spectrum that reaches 2261 and whose widest gap runs from 601 to 2199. Half is carried by free paths of over 0.47 nm, in modes that hold 5.8% of the heat capacity. Half is carried by phonons that are faster than 4.9 km/s, and half by those that live longer than 0.11 ps. These medians follow whichever modes still carry the heat, so more scattering can raise them.", "By frequency, in steps of 100 cm⁻¹ from zero, the shares of the heat are 36, 28, 24, 1, 1 and 9%. By branch, counted from the lowest at each wavevector, the first 6 carry 6, 3, 3, 1, 4 and 7%, and the other 54 together 76%.", "These are the 8 modes with the largest shares of the heat on this mesh of 350 wavevectors, each with its number of equivalent wavevectors, its frequency, speed and lifetime, and their joint share: branch 7 at q = (1/5, 1/5, 1/7), ×8, 84 cm⁻¹, 8.2 km/s, 0.18 ps, 1.6%; branch 6 at q = (2/5, 1/5, 1/7), ×8, 80 cm⁻¹, 7.2 km/s, 0.24 ps, 1.2%; branch 3 at q = (1/5, 1/5, 0), ×4, 65 cm⁻¹, 6.5 km/s, 0.38 ps, 1.1%; branch 7 at q = (1/5, 1/5, 2/7), ×8, 84 cm⁻¹, 8.0 km/s, 0.14 ps, 1.0%; branch 8 at q = (0, 1/5, 1/7), ×4, 77 cm⁻¹, 7.9 km/s, 0.27 ps, 0.8%; branch 1 at q = (0, 1/5, 1/7), ×4, 17 cm⁻¹, 2.3 km/s, 2.1 ps, 0.8%; branch 16 at q = (2/5, 1/5, 2/7), ×8, 146 cm⁻¹, 8.2 km/s, 0.11 ps, 0.7%; branch 3 at q = (0, 0, 1/7), ×2, 23 cm⁻¹, 2.6 km/s, 2.2 ps, 0.7%. The modes nearest Γ also stand for the longer waves that the mesh misses, so their shares, and those of the lowest frequencies, depend on the mesh. The four-phonon rates are sampled at random, so the lifetime and share of a mode that is scattered mostly that way can be far off.", "It would be 164% higher without four-phonon scattering, the same with one isotope of each element, and the same by relaxation times, which treat every collision as resisting the flow. The rise without four-phonon scattering is more than those collisions' share suggests, partly since it rests on modes with little other scattering, which are sampled coarsely. Tunnelling between modes gives 74% of it, or 1.1 W/(m K), which is left out of the shares of the heat above. In grains of 100 nm, whose walls scatter every phonon, it is 1.42 W/(m K), or 100% as much. That includes 1.1 W/(m K) of tunnelling, which was calculated again with the walls' scattering added to the modes' widths. Of the heat in those grains, tunnelling aside, half is carried below 164 cm⁻¹ and nine tenths below 453, and the lowest three branches carry 11%. Tunnelling isn't calculated again for the mean values without four-phonon scattering and with one isotope of each element, but is held at 1.1 W/(m K).", "By the fitted force constants, the lowest optical mode at Γ is 30 cm⁻¹, moving the atoms mostly along b, with 28% of its kinetic energy on Cu, 27% on Ni, 24% on N (12% on N3) and 21% on C (10% on C3); and the lowest mode of the waves that double the cell, at q = (0, 0, 1/2), is 19 cm⁻¹, moving the atoms mostly along b, with 28% of its kinetic energy on Cu, 26% on Ni, 25% on N (12% on N3) and 21% on C (10% on C3). Under 40 cm⁻¹ the fit can be off by tens of cm⁻¹, and can hide a weak instability. A mode can be low because its atoms are heavy, so these shares needn't show which atom is held most loosely.", "At 600 K its phonons are strongly damped. Heat then also shifts their frequencies, which is left out, and can change the value by a third or more. The widths and the four-phonon share may be too high, and the conductivity too low, since the crystal has stiff bonds, with phonons up to 2261 cm⁻¹, and where such bonds swing, as in a molecular ion, this method can overstate four-phonon scattering.", "In its harmonic spectrum, by frozen waves, a mode at Γ or on the zone's boundary is too soft, beside the calculation's noise, to be sure of its frequency or that it's real."]}, "run_times": {"this_property": ["Drawing of randomly displaced supercells: 4 s on 4 vCPUs (AMD EPYC).", "r²SCAN+rVV10 single point, 40 runs (spin-polarised): from 46 s (120 atoms, 2×2×2 k-mesh) to 4.1 min (200 atoms, 2×2×2 k-mesh) on 16 vCPUs, summing to 62 min.", "PBEsol+U single point, 2 runs (40 atoms, 18 k-points, spin-polarised): 13 s each on 16 vCPUs (AMD EPYC).", "PBEsol+U search for the lowest filling of the orbitals (40 atoms, 9 k-points, spin-polarised, light settings): 23 s on 4 vCPUs (AMD EPYC).", "PBEsol+U relaxation, 3 runs (40 atoms, spin-polarised): from 17 s (18 k-points, 2 steps) to 61 s (18 k-points, 11 steps) on 16 vCPUs (AMD EPYC), summing to 2.0 min.", "PBEsol+U single point with band energies, 3 runs (40 atoms, 64 k-points, spin-polarised): from 64 s (bands at 44 k-points) to 71 s (bands at 58 k-points) on 16 vCPUs (AMD EPYC), summing to 3.4 min.", "PBEsol+U DFPT permittivity and Born charges with their ground state (40 atoms, 24 k-points, further k-points of its own for the field's response, spin-polarised): 2.3 min on 16 vCPUs (AMD EPYC).", "phono3py and FourPhonon, phonon Boltzmann transport with three-phonon scattering and randomly sampled four-phonon processes, after a fit of force constants to given forces (20 atoms, 350 three-phonon q-points): 3.2 min on 16 vCPUs (AMD EPYC).", "Together these used 20 vCPU-hours."]}}